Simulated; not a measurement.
{"formula": "BaPdAs", "space_group": "P-6m2", "property": "phonon-limited electrical resistivity", "method": {"name": "Harmonic phonons and their coupling to the electrons by linear response in r²SCAN, without spin–orbit coupling, and then the Boltzmann equation, whose result our own script scales to the converged plasma energy", "program": "dft", "known_error": "In our tests it gave 0.35 to 1.6 times the measured resistivities of 37 compounds, and typically 0.85 times."}, "notes": ["The mesh of phonons stands for a supercell 13 Å wide. The electrons' smearing of 0.4 eV, with which the phonons were calculated, can hide a weak charge-density wave. For the sums over the Fermi surface, the phonons and their coupling were interpolated onto a much denser mesh.", "The resistivity that is given without an axis is the inverse of the conductivity's mean over directions, the mean free path is a mean too, and the plasma energy a root mean square.", "In our tests on 20 superconductors, λ in r²SCAN was typically 1.5 times the value inferred from experiment."], "caution": "Some of these results are doubtful; see the notes after them.", "structure": {"cell": {"a": 4.339, "c": 4.744}, "sites": [["Ba", "1a", 0, 0, 0], ["Pd", "1d", "1/3", "2/3", 0.5], ["As", "1f", "2/3", "1/3", 0.5]], "relaxed_in": "r²SCAN+rVV10", "starting_structure": "a calculated one from the Materials Project"}, "values": {"resistivity_300K_microohm_cm": 31, "resistivity_by_axis_300K_microohm_cm": {"a": 22, "c": 410}, "resistivity_rise_300K_percent_per_K": 0.35, "resistivity_77K_microohm_cm": 6.4, "resistivity_of_8nm_wire_along_best_of_three_axes_300K_microohm_cm": 32, "current_weighted_mean_free_path_300K_nm": 5.8, "drude_lifetime_300K_fs": 8.4, "electronic_thermal_conductivity_by_wiedemann_franz_300K_W_per_m_K": 23, "plasma_energy_eV": 4.3, "plasma_energy_by_axis_eV": {"a": 5.2, "c": 1.2}, "root_mean_square_fermi_speed_1e6_m_per_s": 0.63, "states_of_both_spins_at_fermi_level_per_eV_per_atom": 0.47, "electron_phonon_coupling_lambda": 0.49, "transport_electron_phonon_coupling": 0.5, "phonon_energy_below_which_half_of_the_transport_coupling_lies_meV": 9.7, "phonon_energy_below_which_half_of_the_resistivity_at_77K_lies_meV": 9.2}, "ground_state": {"method": "r²SCAN+rVV10", "program": "dft", "energy_above_hull_meV_per_atom": 0, "magnetic_order": "none"}, "notes_on_the_results": {"notes": ["The values aren't for the structure given, but for the one to which it relaxes again in r²SCAN without dispersion forces, where its volume is 1.7% larger.", "In μΩ cm, the resistivity is 1207 times the transport coupling, λ_tr, over the square of the plasma energy in eV, times 0.98 for how fully 300 K excites the phonons, and times 0.98 for the rest: the current favours the states that scatter least, and the bands change within kT of the Fermi level. The rise with temperature and the value at 77 K are by Ziman's formula, which at 77 K lay 10 to 80% above the full Boltzmann equation in our tests.", "The wire is a square one along a, the best of three directions at right angles, whose walls scatter every electron diffusely. Wires in other directions may differ: in our two tests on cubic metals, they gave up to 7% more in NiAl, and about twice as much in ReO₃.", "The mean free path isn't scaled to the converged plasma energy, and its convergence with the mesh for the Fermi surface wasn't checked. With an eighth of the points on the mesh for the Fermi surface, the resistivity comes out within 1%, and the wire's differs by under 1%. The full mesh's density of states is within 3% of the converged one. The phonons' own mesh wasn't refined. The phonons were calculated directly at none of the wavevectors that would double the primitive cell, so an instability there could be missed."]}, "run_times": {"this_property": ["r²SCAN single point (3 atoms, 135 k-points): 6 s on 4 vCPUs (Intel Xeon).", "r²SCAN relaxation (3 atoms, 648 k-points, 4 steps): 13 s on 4 vCPUs (Intel Xeon).", "r²SCAN relaxation (3 atoms, 3,150 k-points, 4 steps): 8 s on 16 vCPUs (AMD EPYC).", "r²SCAN DFPT electron–phonon coupling with its ground state, Boltzmann resistivity and Eliashberg equations (3 atoms, 9×9×9 k-mesh, 3×3×3 q-mesh, 22×22×22 fine k- and q-mesh): 3.4 min on 16 vCPUs (AMD EPYC).", "Together these used 58 vCPU-minutes."]}}